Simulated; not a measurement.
{"formula": "Ba3LaAg4", "space_group": "Pm", "property": "orbital make-up of the electronic states", "method": {"name": "r²SCAN, with Löwdin's projections of the states", "program": "our DFT code", "known_error": "In our tests on 61 crystals, our DFT code and VASP agreed within 0.05 eV on a centre and 1 point on a share nine times in ten, but another choice of orbitals often changes a share by 10 to 60% of itself, and typically moves a centre by 0.1 eV, or by 0.3 for an early metal's d and 0.7 for a metal's p."}, "notes": ["Our DFT code projects the states on free atoms' orbitals, made orthogonal by Löwdin's method, and our own script averages over energy, so counts and shares are approximate.", "A shell's centre is the mean energy of the middle 80% of its filled states, over all its element's atoms, and its marks are the means around their 10% and 90% points. Its count includes its share of the bonds, so a formally empty shell has one too.", "Energies are from the Fermi level, and states are counted down to −12 eV, or −17 for Ba 5p and La 5d. A shell may have gaps between its marks, so its centre is a mean and needn't be a level. Weight in a distant band can pull a mark far out, and the centre too.", "Densities of states are of both spins, and are converged to about 5%, except beside narrow peaks and in dips. Those at the Fermi level are averaged over about 0.1 eV, so beside a steep edge they take in its tail.", "The rest of the states lies in shells that aren't named, such as most elements' outer s, or in no orbital, as between the atoms. Most metals' empty p shells aren't projected on, so their neighbours' counts and shares take in part of that weight.", "The empty d shell of Ba is projected on for the shares, and not for the counts.", "The d shells of Ba and La are wide enough to take in part of the neighbours' states, so their weight in the filled states and at the Fermi level can be too high.", "The f shell of La is empty in the free atom, so its count is mixed in from other states, and its weight in the filled states and at the Fermi level depends much on the projection.", "These states are calculated without spin–orbit coupling, which would split Ba 5p."], "values": {"filled_shells": {"Ba 5p": {"electrons_per_atom": 6.0, "centre_eV": -14.3, "lower_mark_eV": -14.6, "upper_mark_eV": -14.1}, "La 5d": {"electrons_per_atom": 2.4, "centre_eV": -1.43, "lower_mark_eV": -4.8, "upper_mark_eV": -0.1}, "La 4f": {"electrons_per_atom": 0.1, "centre_eV": -1.97, "lower_mark_eV": -5.2, "upper_mark_eV": -0.1}, "Ag 4d": {"electrons_per_atom": 9.9, "centre_eV": -5.0, "lower_mark_eV": -5.4, "upper_mark_eV": -4.6}}, "states_at_the_fermi_level_per_eV_per_atom": 0.87, "mean_states_per_eV_per_atom_in_ranges_from_the_fermi_level": {"−1.5 to 0 eV": 0.42, "−0.3 to 0 eV": 0.73, "0 to 0.3 eV": 0.88, "0 to 1.5 eV": 1.76}, "shares_at_the_fermi_level_percent": {"Ba 5d": 42, "La 5d": 30, "Ag 4d": 2, "La 4f": 1, "the rest": 25}, "states_at_the_fermi_level_per_eV_per_atom_of_its_element": {"Ba 5d": 0.97, "La 5d": 2.07, "La 4f": 0.1, "Ag 4d": 0.033}}, "structure": {"cell": {"a": 6.455, "b": 5.014, "c": 8.391, "beta": 93.07}, "sites": [["Ba", "1a", 0, 0, 0], ["Ba", "1a", 0.2241, 0, 0.493], ["Ba", "1b", 0.4981, 0.5, 0.8668], ["La", "1b", 0.7225, 0.5, 0.3607], ["Ag", "1a", 0.5097, 0, 0.1674], ["Ag", "1a", 0.7383, 0, 0.6208], ["Ag", "1b", 0.2436, 0.5, 0.2218], ["Ag", "1b", 0.9647, 0.5, 0.7013]], "relaxed_in": "r²SCAN", "starting_structure": "a calculated one from the Open Quantum Materials Database"}, "ground_state": {"method": "r²SCAN", "program": "our DFT code", "energy_above_hull_meV_per_atom": 37, "magnetic_order": "none"}, "notes_on_the_results": {"notes": ["Within 1.5 eV of the Fermi level the density of states, per eV and atom and averaged over about 0.1 eV, is highest (4.86) at the upper end of that range. Within 1.5 eV of the Fermi level it is lowest (0.008) at −1.25 eV."]}, "run_times": {"this_property": ["Our DFT code, r²SCAN single point with density of states, 2 runs (8 atoms, 210 k-points, 1,040-point k-mesh for the density of states): 54 to 69 s each on 16 vCPUs (AMD EPYC).", "Of these, the runs added for the analysis of the shells (methods run: r²SCAN) used 14 vCPU-minutes.", "Of these, the runs added for the analysis of the Fermi level (methods run: r²SCAN) used 18 vCPU-minutes.", "A calculation may also rest on runs that weren't added for it."]}}